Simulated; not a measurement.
{"fragment": "Nb(cyclo[CCHCHCHCH])", "formula": "NbC5H4", "covered_by": "Si*, 24 in the cell, or 15.6 a nm²", "face": "NbSi₂(10-12)", "about": "Part of a network of reactions for the thermal atomic layer deposition of NbSi2 on itself. The slab was cut from the crystal at rev-vdW-DF2's lattice (a = 4.810, c = 6.607 Å), and is 7.6 Å thick, with its lowest 52% of atoms held and Si outermost. In rev-vdW-DF2 it had the lowest surface energy, by only 1 to 3%, of 24 endings of 6 low-index faces that aren't polar, each in its smallest cell, at chemical potentials midway between those of the film's equilibria with its two neighbouring solids. In rev-vdW-DF2's tests of this slab with Cl, CO and an adatom, a finer k-mesh than the energies' moved an energy of adsorption by up to 0.006 eV (0.5%), a wider cell (where the site was the same) by 0.01 eV (1.0%), and more held layers by 0.03 eV (2.5%), where the percentages are of those energies' mean size.", "method": "Plane-wave PAW DFT in our DFT code. rev-vdW-DF2 made the structures and vibrations, from starts that learned potentials proposed, and r²SCAN+rVV10, optB88-vdW and RPBE are single points on those structures. optB88-vdW is close kin to rev-vdW-DF2, so their agreement shows little. RPBE has no dispersion, so it binds large fragments too weakly, to the slab and to each other. A star marks what is adsorbed. Energies are electronic, with no zero-point energy unless they say so. PET-MAD ran with D3 dispersion. The slab is Nb27Si60, with its lowest 45 atoms held, in a cell of 1.53 nm² by 27.5 Å, with a dipole correction. Its k-mesh is 2×2 shifted for structures and 3×3 shifted for energies, which are extrapolated from a Gaussian smearing of 0.2 eV. Each energy had a search for lower electronic states. rev-vdW-DF2's also tested for a magnet, and the other methods have spin only where it found one. In a bond or a structure the slab's atoms are marked (s) and the layer's (l), and z is from the slab's highest atom under the layer alone. Atoms count as bonded within 1.22 times the sum of their covalent radii plus 0.1 Å, and hollows of different stacking aren't told apart. Wavenumbers are with the slab held still, so by the reduced mass the stretch of a bond to one of its atoms is too low, by up to about half where that atom is much the lighter. The layer is held still too, so the stretch of a heavy atom's bond to one of its light atoms can be several times too low. The layer serves as the surface. Its atoms stay near their places in the lowest arrangement found in which all touch the slab, and none of the slab's moves by over about 1.8 Å. Each energy is taken against that layer alone. Whatever the equation names is added to the whole layer. Whether such a layer would form, or last at a process's temperature, isn't tested here.", "the_layer_alone_in_rev-vdW-DF2": {"copies_by_their_bonds": {"Si to 1 Nb and 1 Si": 9, "Si to 1 Si": 5, "Si to 1 Nb and 3 Si": 3, "Si to 2 Nb and 1 Si": 2, "Si to 2 Nb and 2 Si": 2, "Si to 2 Nb and 4 Si": 1, "Si to 1 Nb and 2 Si": 1, "Si to 2 Si": 1}, "contacts_of_bonding_length_between_copies": {"Si–Si": 39}, "it_rebuilds_the_face": "It moves atoms of the slab by up to about 0.9 Å."}, "known_errors": ["Against 9 binding energies of H, O and small molecules on Ru, Rh and Ir, derived from measurements, the mean absolute error was 0.33 eV (29% of the mean size) in rev-vdW-DF2, 0.49 (43%) in r²SCAN+rVV10, 0.33 (29%) in optB88-vdW and 0.29 (25%) in RPBE. In rev-vdW-DF2, all of them were too strong. RPBE's error is mostly that of NH₃ and two alkanes, which it binds too weakly or not at all. In rev-vdW-DF2, 7 differences between them of over 0.2 eV (0.61 on average) were 25% off, and 100% had the right sign. So rev-vdW-DF2 missed our pass mark (0.2 eV and 25%, with differences under 50% off and 85% right in sign). Trends between faces are barely tested. No measured case had a halogen, a precursor or a large ligand, or was on Mo or a compound.", "In all 26 whole reactions that were checked against tabulated enthalpies (of metal halides, carbonyls and RuO₄), all four methods put the way from the gaseous precursor to the film too far uphill, by a mean 1.6 to 1.9 eV a molecule (47% to 57% of the mean size). Their spread doesn't show this error, and how it's shared among the steps is unknown.", "That check is of clean faces. Among spectators only two values were checked, water's binding among O on Ru and CO's barrier to burning among O on Rh (with 0.44 of a layer, against the measured 0.5), and the mean absolute error was 0.18 eV (20% of the mean size) in rev-vdW-DF2, 0.33 (37%) in r²SCAN+rVV10, 0.18 (21%) in optB88-vdW and 0.27 (30%) in RPBE. These are too few for a pass.", "A lower arrangement may exist. A fragment that is no step's reactant has seldom had such a start.", "Of 161 random states and tops on covered faces, a search twice as long from another seed found one lower by over 0.1 eV for 29 (18%), by 1.12 eV at most, and only a higher one for 25. It found one for 1 of the 2 that had none.", "In 14 random cases with no spin in the narrower cells, VASP's r²SCAN+rVV10 gave the saddles' heights over their two ends within 0.008 eV of this program's on average (1.0% of their mean size), and 0.04 eV at worst."], "search": "The learned potential PET-MAD relaxed 112 starts, and then 96 changes to the lowest. Another learned potential relaxed the lowest again, with more starts. DFT relaxed 4 of the proposed structures.", "reaction": "Nb(solid) + 5 CH4(g) → Nb(cyclo[CCHCHCHCH])* + 8 H2(g)", "its_energy_eV": {"covered": {"rev-vdW-DF2": 3.76, "r²SCAN+rVV10": 4.24, "optB88-vdW": 3.97, "RPBE": 5.05, "range": "1.29 eV, 30% of their mean size (0.48 eV without RPBE)", "signs": "agree"}, "clean": {"rev-vdW-DF2": 3.88, "r²SCAN+rVV10": 4.38, "optB88-vdW": 3.94, "RPBE": 5.05}}, "rise_from_the_clean_face_eV": {"rev-vdW-DF2": -0.12, "r²SCAN+rVV10": -0.13, "optB88-vdW": 0.03, "RPBE": 0.0, "range": "0.16 eV, of values near zero (0.16 eV without RPBE)", "signs": "too near zero to tell"}, "in_rev-vdW-DF2": {"bonded": "Nb to 6 Si; C to 1 Si", "bonded_on_the_clean_face": "Nb to 2 Nb and 5 Si; C to 1 Si", "bonds_to_the_slab_Å": {"Nb1–Si(l)": [2.54, 2.6, 2.62, 2.7, 2.75, 2.96], "C2–Si(l)": [1.88]}, "own_bonds_Å": {"Nb1–C2": 2.31, "Nb1–C3": 2.37, "C2–C3": 1.45, "Nb1–C5": 2.45, "C3–C5": 1.42, "Nb1–C7": 2.44, "C5–C7": 1.42, "Nb1–C9": 2.36, "C2–C9": 1.45, "C7–C9": 1.42}, "bader_charge_e": -0.03, "bader_charges_e": {"Nb1": 1.11, "C2": -0.82, "C3": -0.15, "C5": -0.13, "C7": -0.13, "C9": -0.17}, "work_function_eV": {"the_layer_alone": 4.75, "with_it": 4.32}, "structure_Å": "Nb1 0.00 0.00 2.82; C2 -1.73 -1.22 3.74; C3 -1.87 0.13 4.26; H4 -2.71 0.79 4.06; C5 -0.77 0.41 5.11; H6 -0.60 1.34 5.65; C7 0.07 -0.73 5.15; H8 1.00 -0.83 5.71; C9 -0.51 -1.74 4.33; H10 -0.10 -2.74 4.16; Si(l) -1.75 1.23 1.34; Si(l) 0.32 2.56 2.34; Si(l) 1.47 0.63 0.85; Si(l) 0.02 -1.57 0.57; Si(l) -2.21 -1.81 2.03; Si(l) 2.64 -0.56 2.62"}, "doubts": ["Some of these results are doubtful; see the notes after them."], "notes_on_the_results": {"doubts": ["Nb(cyclo[CCHCHCHCH])* moves distant atoms of the slab or the layer by up to 0.55 Å, so its energy may include a change of the face itself.", "The layer itself may not last. In rev-vdW-DF2 a structure of it in which a copy rose out of contact with the slab lay 0.68 eV lower, and was set aside."]}, "run_times": ["a search for a fragment's layers with the learned potential PET-MAD (120 atoms): 4,608 s on 16 vCPUs (AMD EPYC).", "anneals by molecular dynamics, and relaxations with a learned potential, and not DFT (111 atoms): 106 s on one shared H100.", "relaxations with a learned potential, and not DFT, 2 runs (111 to 121 atoms): 2 to 39 s each on one shared H100.", "rev-vdW-DF2 relaxation of a slab in our DFT code, 12 runs (111 to 121 atoms): 88 to 295 s each on 16 vCPUs (AMD EPYC, Intel Xeon).", "rev-vdW-DF2 single point on a slab in our DFT code, with a search for lower electronic states, 6 runs (111 to 121 atoms): 32 to 546 s each on 16 vCPUs (AMD EPYC, Intel Xeon).", "a search for a fragment's poses with the learned potential PET-MAD (121 atoms): 1,270 s on 16 vCPUs (AMD EPYC).", "r²SCAN+rVV10 single point on a slab in our DFT code, with a search for lower electronic states, 3 runs (111 to 121 atoms): 142 to 632 s each on 16 vCPUs (AMD EPYC, Intel Xeon).", "optB88-vdW single point on a slab in our DFT code, with a search for lower electronic states, 3 runs (111 to 121 atoms): 60 to 296 s each on 16 vCPUs (AMD EPYC, Intel Xeon).", "RPBE single point on a slab in our DFT code, with a search for lower electronic states, 3 runs (111 to 121 atoms): 80 to 99 s each on 16 vCPUs (AMD EPYC, Intel Xeon).", "rev-vdW-DF2 force constants of an adsorbate by finite differences in our DFT code, 2 runs (121 atoms): 670 to 912 s each on 16 vCPUs (AMD EPYC, Intel Xeon)."]}